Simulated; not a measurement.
{"conductor": "NiAl (CsCl type)", "boundary": "Σ7 (321)[-111] symmetric tilt boundary", "disorientation_deg": 38.2, "guest": "Ru in place of Al", "series": ["The resistance that guests add to the Σ7 (321)[-111] symmetric tilt boundary of NiAl (CsCl type)", "The resistance that Ru adds to conductors' grain boundaries"], "method": "Landauer transmission at zero bias between two semi-infinite perfect crystals, from plane-wave PAW DFT in our DFT code, in r²SCAN, PBEsol and LAK (the meta-GGA of Lebeda, Aschebrock and Kümmel), all on one structure. The junction's potential comes from a slab of 132 atoms, with about 15 Å or more of each crystal, k-points that span 38 Å or more, a Gaussian smearing of 0.1 eV and no search for lower electronic states. Each crystal's potential comes from a bulk run of its own. The plane waves fade out smoothly around 480 eV in r²SCAN, 360 eV in PBEsol and 570 eV in LAK. The conductance per area, G, is averaged over the electrons' energies at 300 K, with the atoms at rest, and is summed over 585 inequivalent k-points in r²SCAN, which the program refined. With G₁ and G₂ the perfect crystals' ballistic conductances, the specific resistance is 1/G − (1/G₁ + 1/G₂)/2, a formula that takes the arriving electrons' directions to be randomised. 1 fΩ m² is 10⁻¹⁵ Ω m². Those sizes and methods are of the cell with 3.26 guests per nm². The clean boundary has the same cutoffs, in its own repeat.", "structure_found_by": "The clean boundary is flat, ordered and at 0 K. 787 trials on interatomic potentials, ranked by the learned potential PET-MAD, proposed its forms, at the crystal's own composition. r²SCAN relaxed the best in a periodic bicrystal, whose boundaries are about 13 Å apart, and this is the lowest that ended soundly, or the simplest that ties with it. It was then set between two perfect crystals at r²SCAN's lattice, which were held at the offset of that bicrystal's grains, and r²SCAN relaxed the 20 Å between them again, in a slab with about 7 Å or more of each. At 1.09 guests per nm², a learned potential proposed the guest's sites, r²SCAN relaxed 7 of them, and the lowest sound one was taken. Each denser cell starts from that site in a smaller repeat, with no new search, so it needn't be the lowest form at its coverage, and whether it would form wasn't calculated. Every cell was relaxed as a bicrystal with guests at one of its two boundaries, whose grains could part and slide, and then between perfect crystals as the clean one was. The guests are an ordered array, and not a random one. The dilute guest had no moment over 0.1 μB, so no cell has spin.", "tests": "On 15 ordered grain boundaries in 11 conductors, 25 Å of each crystal in the slab changed the resistance by at most 0.5%. Relaxing a region about 10 Å thicker around each of those boundaries changed its resistance by at most 2%. As a second code, SIESTA with TBtrans repeated 200 of our smaller ordered boundaries in PBEsol, on the same structures and by the same formula. Of those, 95 had a guest, and 183 were drawn at random. It gave no result on 2 more. Our DFT code's whole resistance differed from SIESTA's by a median 1.3%, and by at most 20%. In seven null tests, in which the guest was the host's own atom in a shaken supercell, the resistance came within 1.5% of the clean boundary's, and our margin for a real change is twice that. Without the refined run, what the guests add in the main method moved by a median 0.2% of the clean boundary's resistance, and by at most 3%, in 51 cells of 19 cases. A null test at copper's coherent twin was then 3.6% off, so without that run the margin is 7% at a boundary that reflects under a tenth.", "lab_check": "We found no usable measurement of what a known amount of an impurity adds to a boundary's resistance. On elemental metals' clean boundaries this method missed its lab check, as in earlier studies, since real polycrystals resisted up to several times as much.", "the_dilute_site": {"about": "In r²SCAN, PBEsol and RPBE, on r²SCAN's structures, scaled to each method's lattice, at a fixed length and at 0 K. A negative energy favours the boundary over the guest's lowest such site in the bulk. In 20 tests, twice the area moved such an energy by about 0.04 eV on average (3 to 6% of the mean size), and by 0.2 eV at most. The lab check above isn't of these energies.", "sort": "in place of Al", "distance_from_the_boundary's_plane_A": 1.77, "segregation_energy_eV": {"r²SCAN": -0.62, "PBEsol": -0.54, "RPBE": -0.48}}, "by_coverage": [{"guests_per_nm2": 1.09, "guests'_spacing_along_their_rows_and_between_those_A": [9.1, 10.1], "doubts": ["Some of these results are doubtful; see the notes after them."], "results": {"r²SCAN": {"specific_resistance_fOhm_m2": 0.919, "conductance_per_fOhm_m2": 0.5327, "perfect_crystal's_ballistic_conductance_per_fOhm_m2": 1.04, "percent_of_channels_reflected": 49.0, "program's_estimate_of_the_k_sum's_error_in_the_conductance_percent": 0.7}, "PBEsol": {"specific_resistance_fOhm_m2": 0.884, "conductance_per_fOhm_m2": 0.5442, "perfect_crystal's_ballistic_conductance_per_fOhm_m2": 1.05, "percent_of_channels_reflected": 48.1, "program's_estimate_of_the_k_sum's_error_in_the_conductance_percent": 0.6}, "LAK": {"specific_resistance_fOhm_m2": 0.978, "conductance_per_fOhm_m2": 0.5162, "perfect_crystal's_ballistic_conductance_per_fOhm_m2": 1.04, "percent_of_channels_reflected": 50.5, "program's_estimate_of_the_k_sum's_error_in_the_conductance_percent": 0.7}}, "clean_boundary's_specific_resistance_fOhm_m2": {"r²SCAN": 0.739, "PBEsol": 0.709, "LAK": 0.79}, "added_resistance_fOhm_m2": {"r²SCAN": 0.18, "PBEsol": 0.174, "LAK": 0.188}, "added_as_percent_of_the_clean": {"r²SCAN": 24, "PBEsol": 25, "LAK": 24}, "agreement": "All 3 methods with a value have it raise the resistance, by 24% to 25%.", "in_r²SCAN": {"guest's_neighbours_within_1.25_times_its_shortest_bonds_A": {"Ni": [2.53, 2.54, 2.63, 2.66, 2.7, 2.71, 2.8, 3.06], "Al": [2.56, 2.62, 2.77, 2.8, 3.03, 3.13]}, "widening_over_the_clean_boundary_A": 0.01, "grains'_slide_from_the_start_A": 0.02, "largest_change_in_a_distance_under_3.5_A_from_the_start_A": 0.03, "guest's_Bader_charge_e": -0.85}, "notes_on_the_results": {"doubts": ["In r²SCAN and PBEsol and LAK this cell or the clean one lacks the second, refined self-consistent run, so their difference is less sure."]}}, {"guests_per_nm2": 3.26, "guests'_spacing_along_their_rows_and_between_those_A": [5.0, 6.2], "doubts": ["Some of these results are doubtful; see the notes after them."], "results": {"r²SCAN": {"specific_resistance_fOhm_m2": 1.07, "conductance_per_fOhm_m2": 0.4932, "perfect_crystal's_ballistic_conductance_per_fOhm_m2": 1.05, "percent_of_channels_reflected": 52.9, "program's_estimate_of_the_k_sum's_error_in_the_conductance_percent": 0.7}, "PBEsol": {"specific_resistance_fOhm_m2": 1.02, "conductance_per_fOhm_m2": 0.5076, "perfect_crystal's_ballistic_conductance_per_fOhm_m2": 1.05, "percent_of_channels_reflected": 51.7, "program's_estimate_of_the_k_sum's_error_in_the_conductance_percent": 0.7}, "LAK": {"specific_resistance_fOhm_m2": 1.14, "conductance_per_fOhm_m2": 0.4756, "perfect_crystal's_ballistic_conductance_per_fOhm_m2": 1.04, "percent_of_channels_reflected": 54.4, "program's_estimate_of_the_k_sum's_error_in_the_conductance_percent": 0.7}}, "clean_boundary's_specific_resistance_fOhm_m2": {"r²SCAN": 0.739, "PBEsol": 0.709, "LAK": 0.79}, "added_resistance_fOhm_m2": {"r²SCAN": 0.333, "PBEsol": 0.308, "LAK": 0.354}, "added_as_percent_of_the_clean": {"r²SCAN": 45, "PBEsol": 43, "LAK": 45}, "agreement": "All 3 methods with a value have it raise the resistance, by 43% to 45%.", "in_r²SCAN": {"guest's_neighbours_within_1.25_times_its_shortest_bonds_A": {"Ni": [2.4, 2.6, 2.61, 2.72, 2.72, 2.73, 2.85, 3.05], "Al": [2.5, 2.57, 2.76, 2.88, 2.94]}, "widening_over_the_clean_boundary_A": -0.02, "grains'_slide_from_the_start_A": 0.14, "largest_change_in_a_distance_under_3.5_A_from_the_start_A": 0.22, "guest's_Bader_charge_e": -0.93}, "notes_on_the_results": {"doubts": ["In r²SCAN and PBEsol and LAK this cell or the clean one lacks the second, refined self-consistent run, so their difference is less sure."]}}], "the_boundary": {"about": "In r²SCAN, for the clean boundary in the periodic bicrystal. A bond joins unlike atoms within 3.1 Å. An atom is disturbed if its neighbours lie, as a root mean square, over a tenth of the shortest bond from their places in either grain.", "lattice_constants_A": [2.864, 2.864, 2.864], "energy_J_m2": 1.101, "excess_volume_A3_per_A2": 0.23, "repeat's_area_A2": 30.7, "the_boundary's_plane_is": "no mirror or glide plane", "disturbed_atoms_per_nm2": 52.1, "net_bonds_missing_per_nm2": 16.3, "shortest_distances_A": {"bicrystal": {"Al–Al": 2.64, "Al–Ni": 2.34, "Ni–Ni": 2.56}, "bulk": {"Al–Al": 2.86, "Al–Ni": 2.48, "Ni–Ni": 2.86}}}, "structure_at_3.26_guests_per_nm2": {"guest's_place_among_the_atoms_between_counted_from_0": 20, "repeat_in_the_plane_A": [[4.9602, 0.0, 0.0], [1.6534, 6.1864, 0.0]], "lower_crystal": {"fills_the_heights_below_A": 3.187, "vectors_A": [[-4.9602, 0.0, 0.0], [-1.6534, -6.1864, 0.0], [1.6534, 2.2094, 0.7654]], "atoms_A": [["Ni", 1.556, 3.898, 4.335], ["Al", 2.383, 4.34, 6.631]]}, "atoms_between_A": [["Al", 2.371, 1.693, 3.567], ["Ni", 4.854, 1.697, 3.568], ["Al", 4.035, 3.906, 4.347], ["Ni", 1.547, 3.905, 4.354], ["Al", 5.674, 6.109, 5.098], ["Ni", 3.183, 6.114, 5.089], ["Al", 0.717, 2.128, 5.882], ["Ni", 3.195, 2.138, 5.841], ["Al", 2.393, 4.338, 6.647], ["Ni", 4.887, 4.335, 6.676], ["Al", 2.352, 0.373, 7.342], ["Ni", 4.818, 0.315, 7.402], ["Al", 4.039, 2.564, 8.12], ["Ni", 1.571, 2.619, 8.212], ["Ni", 3.28, 4.783, 8.903], ["Al", 5.686, 4.814, 9.096], ["Ni", 3.123, 0.857, 9.563], ["Al", 0.726, 0.696, 9.63], ["Ni", 4.89, 2.891, 10.351], ["Al", 2.473, 3.238, 10.544], ["Ru", 4.376, 5.171, 11.503], ["Ni", 1.6, 1.318, 11.694], ["Al", 4.082, 1.076, 11.7], ["Ni", 2.06, 5.277, 12.113], ["Al", 5.709, 3.309, 12.667], ["Ni", 3.3, 3.076, 12.856], ["Al", 2.547, 0.824, 13.786], ["Ni", 5.047, 1.001, 13.852], ["Al", 2.572, 4.837, 14.418], ["Ni", 5.03, 4.799, 14.457], ["Ni", 3.505, 2.631, 15.319], ["Al", 1.003, 2.639, 15.321], ["Ni", 1.738, 0.39, 16.016], ["Al", 4.224, 0.39, 16.032], ["Ni", 1.791, 4.393, 16.754], ["Al", 4.264, 4.398, 16.792], ["Al", 2.61, 2.178, 17.562], ["Ni", 5.084, 2.174, 17.57], ["Ni", 5.07, 6.154, 18.326], ["Al", 2.595, 6.151, 18.326], ["Al", 5.913, 3.953, 19.079], ["Ni", 3.432, 3.949, 19.098], ["Ni", 1.764, 1.748, 19.847], ["Al", 4.25, 1.736, 19.858], ["Al", 4.255, 5.717, 20.62], ["Ni", 1.777, 5.711, 20.627], ["Al", 2.605, 3.503, 21.385], ["Ni", 5.088, 3.504, 21.387], ["Al", 0.952, 1.295, 22.15], ["Ni", 3.435, 1.294, 22.153], ["Al", 5.91, 5.273, 22.917], ["Ni", 3.43, 5.271, 22.911]], "upper_crystal": {"fills_the_heights_above_A": 23.298, "vectors_A": [[4.9602, 0.0, 0.0], [1.6534, 6.1864, 0.0], [-1.6534, -2.2094, 0.7654]], "atoms_A": [["Ni", 1.776, 1.738, 19.854], ["Al", 0.949, 1.296, 22.15]]}}, "run_times": ["r²SCAN relaxation between two leads, in our DFT code (88 atoms): 15 s on one H200.", "r²SCAN relaxation of a bicrystal and its third vector, in our DFT code, 2 runs (204 atoms): 167 to 168 s each on 32 vCPUs (AMD EPYC, AMD EPYC 9755).", "r²SCAN relaxation between two leads, in our DFT code (264 atoms): 736 s on 32 vCPUs (Intel Xeon).", "r²SCAN transmission in our DFT code, 2 runs (132 to 396 atoms): 92 to 317 s each on one H100.", "PBEsol transmission in our DFT code, 2 runs (132 to 396 atoms): 70 to 208 s each on one H100.", "LAK transmission in our DFT code, 2 runs (132 to 396 atoms): 154 to 873 s each on one H100.", "r²SCAN transmission in our DFT code (132 atoms): 1,611 s on 32 vCPUs (AMD EPYC 9755).", "PBEsol transmission in our DFT code (132 atoms): 556 s on 32 vCPUs (AMD EPYC).", "LAK transmission in our DFT code (132 atoms): 3,815 s on 32 vCPUs (AMD EPYC 9755).", "r²SCAN relaxation of a bicrystal and its third vector, in our DFT code, 2 runs (68 atoms): 118 to 216 s each on 16 vCPUs (Intel Xeon).", "r²SCAN relaxation between two leads, in our DFT code (88 atoms): 12 s on one H100."]}